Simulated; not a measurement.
{"formula": "Sc2PdAl", "space_group": "P4/mmm", "property": "Bader charges", "method": {"name": "r²SCAN, with Bader's analysis of the density", "program": "our DFT code", "known_error": "In our tests on over 100 crystals, our DFT code's and VASP's mean charges of an element differed by 0.01 e in the median, and by about 0.3 e at most, in perchlorates, where our DFT code's match a calculation with all the electrons."}, "notes": ["A Bader charge is not an oxidation state: in a salt it's usually smaller, and in an alloy it also counts how the atoms share the space.", "Our own script averages the atoms' charges, and gives any maximum of the density on a bond between two like atoms of a non-metal or metalloid to those atoms.", "Electrons between the atoms, as in an electride, count as an atom's unless the density has a maximum there."], "caution": "The crystal's structure or ground state is in some doubt; see the notes after the results.", "structure": {"cell": {"a": 4.679, "c": 3.406}, "sites": [["Sc", "2e", 0, 0.5, 0.5], ["Pd", "1a", 0, 0, 0], ["Al", "1c", 0.5, 0.5, 0]], "relaxed_in": "r²SCAN", "starting_structure": "a calculated one from the Alexandria database"}, "values": {"mean_charges_e": {"Sc": 1.48, "Pd": -1.83, "Al": -1.13}, "mean_basin_volumes_Å3": {"Sc": 11.6, "Pd": 27.1, "Al": 24.2}}, "ground_state": {"method": "r²SCAN", "program": "our DFT code", "energy_above_hull_meV_per_atom": 38, "magnetic_order": "none"}, "notes_on_the_results": {"notes": ["The remaining notes are on the crystal's structure and ground state.", "Another structure of this formula, one from Alexandria in space group P4/mmm too but with its atoms arranged differently, lies 19 meV per atom below the crystal."]}, "run_times": {"this_property": ["Our DFT code, r²SCAN single point with Bader charges (4 atoms, 2,816 k-points): 19 s on 4 vCPUs (Intel Xeon)."]}}